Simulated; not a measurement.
{"formula": "RbKFe4S6", "space_group": "Amm2", "property": "magnetic ground state among collinear orders", "method": {"name": "r²SCAN", "program": "dft", "known_error": "On insulators without a U in our tests, it told rightly whether a magnet has a net moment or is an antiferromagnet in 124 of 135, missed measured ordered moments by 0.4 μB on average, and gave an order to 9 of 22 that really have none. Its competing phases and elements may have used any of our builds. Put on one zero, their energies agreed within 0.13 meV per atom in nine of ten, but about one magnetic run in fifty ended in another state."}, "notes": ["The moments are spins alone, and a site's is that within a sphere whose radius is about 0.4 of its atom's shortest bond."], "caution": "Some of these results are doubtful; see the notes after them.", "values": {"magnetic_order": "antiferromagnetic", "kind_of_order_is_decided_in_this_method": true, "net_moment_μB_per_formula_unit": 0.0, "site_moments_μB": {"Fe": [3.08, -3.08]}, "list_of_orders": [{"order": "the ground state's order (spins opposed in none of the Fe–Fe pairs at 2.67 Å, all at 2.74 Å and all at 5.97 Å)", "energy_meV_per_magnetic_atom": -576}, {"order": "spins opposed in none of the Fe–Fe pairs at 2.67 Å, all at 2.74 Å and none at 5.97 Å", "energy_meV_per_magnetic_atom": -575}, {"order": "spins opposed in all of the Fe–Fe pairs at 2.67 Å, all at 2.74 Å and all at 5.97 Å", "energy_meV_per_magnetic_atom": -377}, {"order": "spins opposed in none of the Fe–Fe pairs at 2.67 Å, half at 2.74 Å and all at 5.97 Å", "energy_meV_per_magnetic_atom": -298}, {"order": "parallel spins", "energy_meV_per_magnetic_atom": 0}]}, "structure": {"cell": {"a": 5.479, "b": 9.154, "c": 11.313}, "sites": [["Rb", "2a", 0, 0, 0], ["K", "2b", 0.5, 0, 0.3416], ["Fe", "8f", 0.2499, 0.1459, 0.6697], ["S", "2a", 0, 0, 0.5551], ["S", "2b", 0.5, 0, 0.7846], ["S", "4d", 0, 0.2211, 0.2787], ["S", "4e", 0.5, 0.2269, 0.0567]], "relaxed_in": "r²SCAN", "starting_structure": "a calculated one from the Materials Project"}, "ground_state": {"method": "r²SCAN", "program": "dft", "energy_above_hull_meV_per_atom": 1}, "notes_on_the_results": {"notes": ["By their coarse meshes of k-points, the list's energies can be several meV off.", "Spins are parallel out to 2.67 Å, and opposed in all of the Fe–Fe pairs at 2.74 Å and in all at 3.83 Å. The spins form alternating (101) layers, 2.5 Å apart.", "This is the lowest state found from 25 collinear starts. The list's distances and energies, per Fe, are from rougher runs with fewer k-points, on one structure close to the final one. With the two compared states relaxed and with the full k-points, this state lies 517 meV per Fe below parallel spins. The list leaves out further states, from −294 up. In the list, the states at −377 and 0 are metals.", "Without a U, the gap in r²SCAN of a compound with moments on an open d shell can be several times too narrow."]}}